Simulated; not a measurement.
{"formula": "Ti5Nb5Sb6", "space_group": "Amm2", "property": "Bader charges", "method": {"name": "r²SCAN, with Bader's analysis of the density", "program": "our DFT code", "known_error": "In our tests on over 100 crystals, our DFT code's and VASP's mean charges of an element differed by 0.01 e in the median, and by about 0.3 e at most, in perchlorates, where our DFT code's match a calculation with all the electrons."}, "notes": ["Sites are numbered by element in the order of the structure's list, and are given only where an element's atoms differ by 0.05 e or more.", "A Bader charge is not an oxidation state: in a salt it's usually smaller, and in an alloy it also counts how the atoms share the space.", "Our own script averages the atoms' charges, and gives any maximum of the density on a bond between two like atoms of a non-metal or metalloid to those atoms.", "Electrons between the atoms, as in an electride, count as an atom's unless the density has a maximum there.", "The values leave out spin–orbit coupling."], "structure": {"cell": {"a": 5.393, "b": 13.974, "c": 8.115}, "sites": [["Ti", "2a", 0, 0, 0], ["Ti", "8f", 0.243, 0.1672, 0.2294], ["Nb", "2b", 0.5, 0, 0.5189], ["Nb", "4d", 0, 0.1364, 0.5913], ["Nb", "4e", 0.5, 0.0993, 0.828], ["Sb", "2a", 0, 0, 0.3493], ["Sb", "2b", 0.5, 0, 0.1339], ["Sb", "4d", 0, 0.1851, 0.9172], ["Sb", "4e", 0.5, 0.2043, 0.5244]], "relaxed_in": "r²SCAN", "starting_structure": "a calculated one from the Alexandria database"}, "values": {"mean_charges_e": {"Ti": 1.03, "Nb": 0.59, "Sb": -1.35}, "charges_of_unlike_sites_e": {"Ti1": 1.12, "Ti2": 1.01, "Nb1": 0.61, "Nb2": 0.63, "Nb3": 0.54, "Sb1": -1.39, "Sb2": -1.36, "Sb3": -1.38, "Sb4": -1.29}, "mean_basin_volumes_Å3": {"Ti": 11.8, "Nb": 18.4, "Sb": 25.8}}, "ground_state": {"method": "r²SCAN", "program": "our DFT code", "energy_above_hull_meV_per_atom": 100, "magnetic_order": "none"}, "run_times": {"this_property": ["Our DFT code, r²SCAN single point with Bader charges (16 atoms, 288 k-points): 58 s on 16 vCPUs (Intel Xeon)."]}}